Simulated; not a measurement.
{"formula": "BaSiO3", "space_group": "P2_12_12_1", "property": "surface energy and band edges", "of": {"face": "(0 0 1)", "termination": "O, with Ba at 0.31 Å beneath it as cut"}, "method": {"name": "r²SCAN on a slab, with HSE06 for the band edges that are marked so", "program": "dft", "known_error": "In our tests on ten faces, ionisation energies were on average 0.4 eV off in HSE06 and 0.8 in r²SCAN, and up to 1.1 and 1.7 too low (MgO), and seven faces' affinities 0.3 and 0.4 eV off on average, and up to 0.9 and 1.2; the surface energy is untested."}, "notes": ["The band edges are the crystal's own, and leave out the face's states in the gap.", "The cut breaks 7.8 Ba–O (2.63 Å) bonds per nm², for the two new faces together.", "The slab is bare and stoichiometric. A learned potential (PET-OMat) chose its cut and starting positions, from which r²SCAN relaxed it, with its middle held. A reconstruction may have been missed.", "The remaining notes are on the crystal's structure and ground state.", "A real form can lie above another if it is made at high pressure or temperature. DFT can also misrank two forms, as r²SCAN puts rutile above anatase, and hcp Co above bcc.", "The gap in r²SCAN is typically 20 to 30% too narrow, by our tests."], "structure": {"cell": {"a": 4.589, "b": 5.617, "c": 12.473}, "sites": [["Ba", "4a", 0.2292, 0.1868, 0.1425], ["Si", "4a", 0.176, 0.8005, 0.9266], ["O", "4a", 0.177, 0.28, 0.5433], ["O", "4a", 0.2413, 0.0762, 0.9041], ["O", "4a", 0.2435, 0.6142, 0.8328]], "relaxed_in": "r²SCAN", "starting_structure": "a calculated one from the Materials Project", "slab": {"atoms": 40, "thickness_A": 24.9, "surface_cell": {"a": 4.59, "b": 5.62, "gamma": 90.0}}}, "values": {"surface_energy_J_per_m2": 0.48, "ionisation_energy_eV": 5.52, "electron_affinity_eV": 0.16, "ionisation_energy_hse06_eV": 6.28, "electron_affinity_hse06_eV": -0.1, "filled_surface_states_above_valence_top_eV": 0.35, "tensile_surface_stress_averaged_over_directions_N_per_m": 0.9, "outer_atoms_move_out_from_slab_middle_A": {"O": -0.08}}, "ground_state": {"method": "r²SCAN", "program": "dft", "energy_above_hull_meV_per_atom": 15, "magnetic_order": "none"}, "notes_on_the_results": {"notes": ["The remaining notes are on the crystal's structure and ground state.", "The crystal lies 15 meV per atom above another structure of this formula, one from the Materials Project in space group C2/c."]}, "run_times": {"this_property": ["The learned potential PET-OMat, screening and relaxations of candidate slabs, 3 runs (at most 128 atoms): from 2.4 min (1 face) to 13 min (12 faces) on 16 vCPUs, summing to 19 min.", "r²SCAN relaxation in a fixed cell, 6 runs (cell with vacuum): from 22 s (20 atoms, 12 k-points, 5 steps) to 21 min (100 atoms, 6 k-points, 9 steps) on 16 vCPUs, summing to 38 min.", "r²SCAN single point, 6 runs: from 20 s (20 atoms, 20 k-points, cell with vacuum) to 1.8 min (60 atoms, 3 k-points, cell with vacuum) on 4 vCPUs, summing to 4.2 min.", "r²SCAN single point, 5 runs (cell with vacuum): from 19 s (40 atoms, 20 k-points) to 93 s (100 atoms, 8 k-points) on 16 vCPUs, summing to 4.5 min.", "r²SCAN single point with band energies, 3 runs (cell with vacuum): from 47 s (40 atoms, 20 k-points, bands at 28 k-points) to 9.3 min (100 atoms, 8 k-points, bands at 18 k-points) on 16 vCPUs, summing to 14 min.", "r²SCAN single point with band energies, 2 runs (20 atoms, bands at 1 k-point): 25 s (18 k-points) and 32 s (30 k-points) on 4 vCPUs.", "HSE06 single point with band energies (20 atoms, 18 k-points, bands at 1 k-point): 59 s on 16 vCPUs (AMD EPYC).", "HSE06 single point, 2 runs (cell with vacuum): 59 s (20 atoms, 9 k-points) and 7.4 min (60 atoms, 3 k-points) on 16 vCPUs (AMD EPYC).", "Together these used 23 vCPU-hours.", "These runs were for 3 cuts of its faces together."]}}